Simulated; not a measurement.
{"material": "amorphous Si₆₀Na₂₂Sr₁₁Y₇ oxide", "family": "silicate glasses and oxynitrides", "design": {"base": "Si", "second": "Sr", "second_percent": 11, "third": "Na", "third_percent": 22, "fourth": "Y", "fourth_percent": 7, "nitrogen": 0}, "nominal_atomic_percent": {"Na": 8.71, "O": 60.4, "Si": 23.76, "Sr": 4.36, "Y": 2.77}, "method": "One cell of this glass, which learned potentials quenched from the melt and DFT then relaxed. One cell's values scatter about the glass's. Springs kept the hot anions from pairing. So fast a quench leaves more disorder than a real glass has, and the composition may really crystallise or unmix. VASP then calculated the cells in r²SCAN+rVV10 at one k-point, without spin. A cell counts as relaxed if no force is over 0.15 eV/Å. A learned potential proposes how the ions follow a strain or a field, and directions in which it slides are pinned. That can leave one cell's modulus a fifth too high. The moduli are Voigt's averages, an upper bound. Neighbours are counted within 1.32 times the cation's usual distance to its three nearest anions, and their means are over the cations. The mean bond length averages each kind of bond's median. The formation energy is from the elements' crystals and molecules, whose runs had their own cutoff and k-meshes, with no correction. The electrons' responses are plain r²SCAN's. The spectrum is of independent electrons on a finer mesh, with the empty bands raised by HSE06's shift. Tauc's line is fitted where α is 30,000 to 200,000 per cm, and no gap is given where it ends well below the cells' lowest transitions. The index is at 633 nm, from ε∞ in a finite field, with that spectrum's dispersion.", "check_against_measurements": {"summary": "Against measurements on dense films and bulk glasses of oxides and oxynitrides, this method's mean error, and its root-mean-square error in a change, were: density 1% low and 5% (45 cases); Young's modulus 18% low and 21% (29 cases); index 1% high and 3% (34 cases); dielectric constant κ 3% low and 37% (76 cases); Tauc gap 13% low and 23% (31 cases, and 1 with no value). Over amorphous materials of all sorts, they were 1% high and 2% for 50 bond lengths, and 1% high and 13% for 53 coordination numbers. No formation energy or thermal conductivity was compared.", "properties": {"density": {"bar": "met", "least_change_taken_as_resolved": "12%"}, "Young's modulus": {"bar": "missed, with an error in a change of 21% (23% among films), against a bar of 11% and 64% for predicting no change", "least_change_taken_as_resolved": "26%"}, "refractive index": {"bar": "missed, with an error in a change of 4.1% among films, against a bar of 3.5% and 19% for predicting no change", "least_change_taken_as_resolved": "7%"}, "dielectric constant κ": {"bar": "missed, with an error in a change of 37% (45% among films), against a bar of 15% and 90% for predicting no change", "least_change_taken_as_resolved": "57%"}, "Tauc gap": {"bar": "missed, with an error in a change of 23%, against a bar of 9% and 39% for predicting no change", "least_change_taken_as_resolved": "26%"}, "mean bond length": {"bar": "missed, with an error in a change of 2.7% among films, against a bar of 2% and 22% for predicting no change", "least_change_taken_as_resolved": "4%"}, "mean coordination number": {"bar": "missed, with an error in a change of 13% (15% among films), against a bar of 10% and 69% for predicting no change", "least_change_taken_as_resolved": "17%"}}}, "atoms_in_the_cell": {"Na": 9, "O": 61, "Si": 24, "Sr": 4, "Y": 3}, "density_g_per_cm3": 2.854, "mean_coordination": 4.85, "mean_bond_length_angstrom": 2.058, "formation_energy_ev_per_atom": -2.992, "static_dielectric_constant": 7.242, "refractive_index": 1.558, "tauc_gap_ev": 6.23, "electronic_dielectric_constant": 2.394, "hse06_gap_between_levels_at_gamma_ev": 5.191, "failures": ["It gave no elastic constants. They came out unstable, which this method's noise can cause."], "structure_from_the_learned_potential": {"cubic_cell_side_angstrom": 11.408, "positions_angstrom": {"Na": [[4.928, 5.193, 0.136], [10.762, 8.418, 4.713], [4.251, 0.532, 10.151], [9.363, 3.764, 0.161], [5.529, 5.03, 5.679], [1.596, 4.651, 6.557], [0.682, 2.531, 2.938], [0.691, 9.755, 9.599], [5.864, 10.796, 2.442]], "O": [[3.197, 9.339, 11.063], [9.209, 2.997, 9.452], [10.4, 11.221, 5.749], [8.27, 1.506, 0.321], [5.13, 2.76, 5.616], [2.864, 2.849, 3.74], [6.871, 7.991, 6.326], [10.093, 10.332, 3.33], [4.036, 5.376, 3.949], [2.539, 8.909, 8.516], [5.22, 7.315, 2.401], [11.346, 7.374, 8.754], [10.002, 8.524, 1.39], [0.709, 0.496, 7.672], [7.45, 1.742, 4.501], [0.145, 3.11, 8.15], [3.714, 4.074, 1.634], [3.247, 10.975, 1.706], [4.146, 7.216, 9.787], [4.255, 4.65, 9.4], [1.594, 5.003, 3.188], [7.352, 3.436, 7.15], [10.813, 5.018, 9.911], [0.169, 7.122, 2.736], [9.233, 3.545, 5.235], [7.851, 9.744, 1.692], [4.77, 9.581, 6.476], [1.799, 2.064, 0.969], [9.99, 1.536, 3.723], [1.202, 9.102, 1.332], [2.443, 2.524, 7.196], [8.565, 3.369, 2.637], [5.576, 1.156, 0.719], [10.921, 1.716, 11.106], [4.977, 9.684, 9.205], [7.368, 5.635, 2.039], [5.009, 1.036, 3.669], [6.403, 1.843, 9.787], [9.545, 7.645, 6.73], [1.882, 5.871, 9.689], [6.051, 3.488, 3.221], [6.834, 10.748, 7.821], [7.833, 5.684, 5.933], [6.786, 3.529, 0.62], [3.201, 6.206, 7.441], [1.191, 6.787, 5.21], [8.888, 8.198, 9.274], [8.645, 7.591, 4.327], [0.922, 0.495, 4.023], [4.318, 0.427, 7.757], [10.026, 11.099, 0.863], [9.724, 4.755, 7.492], [4.529, 7.594, 5.039], [2.685, 7.45, 3.17], [1.21, 9.761, 6.076], [6.29, 9.282, 4.085], [1.812, 1.759, 9.709], [9.237, 11.394, 9.774], [10.678, 9.69, 7.862], [0.235, 7.022, 11.404], [1.366, 11.148, 11.203]], "Si": [[0.099, 7.93, 1.327], [8.248, 7.254, 5.83], [7.14, 4.073, 2.149], [4.188, 6.959, 3.523], [9.434, 10.001, 1.855], [0.101, 10.644, 6.816], [5.262, 10.565, 7.768], [3.4, 5.918, 9.027], [8.778, 2.547, 4.04], [10.016, 8.202, 8.196], [1.394, 6.555, 3.64], [10.279, 3.921, 8.787], [5.725, 8.72, 5.433], [8.497, 4.305, 6.511], [1.11, 1.37, 11.148], [3.106, 4.295, 3.085], [5.87, 2.23, 4.323], [1.313, 1.972, 8.158], [3.669, 8.759, 9.628], [10.8, 0.179, 4.176], [2.297, 10.162, 0.751], [0.37, 6.325, 9.932], [6.728, 1.988, 11.344], [9.582, 0.753, 11.11]], "Sr": [[4.99, 2.85, 8.012], [7.465, 9.787, 10.01], [3.067, 0.99, 5.401], [8.238, 1.306, 7.985]], "Y": [[3.786, 1.759, 1.91], [7.332, 7.761, 2.652], [2.601, 8.095, 6.478]]}}, "structure_relaxed_by_dft": {"cubic_cell_side_angstrom": 11.29, "positions_angstrom": {"Na": [[4.888, 5.275, 0.152], [10.47, 8.289, 4.657], [4.154, 0.491, 10.061], [9.306, 3.749, 0.194], [5.153, 5.243, 5.912], [1.584, 4.584, 6.403], [0.718, 2.483, 2.878], [0.013, 9.83, 9.845], [5.678, 10.636, 2.383]], "O": [[3.255, 9.158, 11.116], [9.201, 2.829, 9.381], [10.337, 11.123, 5.689], [8.255, 1.452, 0.339], [5.141, 2.955, 5.536], [2.871, 2.82, 3.729], [6.651, 7.814, 6.257], [9.884, 10.196, 3.317], [3.997, 5.381, 3.924], [2.425, 8.778, 8.565], [5.116, 7.349, 2.308], [11.27, 7.105, 8.473], [9.844, 8.435, 1.314], [0.559, 0.586, 7.72], [7.395, 1.788, 4.455], [0.23, 3.216, 8.065], [3.619, 4.147, 1.617], [3.248, 10.89, 1.792], [4.119, 7.091, 9.729], [4.314, 4.546, 9.279], [1.517, 4.928, 3.316], [7.402, 3.159, 7.124], [10.67, 4.956, 9.905], [0.077, 6.993, 2.635], [9.199, 3.576, 5.163], [7.729, 9.704, 1.555], [4.672, 9.505, 6.427], [1.903, 2.082, 0.979], [9.898, 1.546, 3.641], [1.12, 9.1, 1.358], [2.428, 2.465, 7.016], [8.461, 3.413, 2.576], [5.564, 1.086, 0.697], [10.921, 1.74, 11.018], [4.903, 9.567, 9.157], [7.142, 5.586, 1.881], [4.968, 0.986, 3.751], [6.458, 1.604, 9.627], [9.315, 7.527, 6.664], [1.896, 5.687, 9.561], [5.901, 3.312, 2.985], [6.806, 10.535, 7.731], [7.59, 5.518, 5.989], [6.749, 3.458, 0.472], [3.25, 6.124, 7.329], [1.087, 6.889, 5.148], [9.003, 8.194, 9.292], [8.435, 7.337, 4.266], [0.912, 0.422, 3.859], [4.297, 0.428, 7.709], [10.045, 11.008, 0.881], [9.564, 4.726, 7.493], [4.345, 7.643, 4.911], [2.572, 7.346, 3.001], [1.453, 9.943, 6.051], [6.265, 9.223, 4.044], [1.911, 1.84, 9.597], [9.326, 11.194, 9.698], [10.696, 9.482, 7.67], [0.301, 7.072, 11.172], [1.508, 11.066, 11.035]], "Si": [[0.081, 7.875, 1.268], [8.027, 7.069, 5.784], [7.012, 4.011, 2.013], [4.082, 6.945, 3.416], [9.313, 9.922, 1.794], [0.187, 10.599, 6.77], [5.22, 10.433, 7.728], [3.42, 5.795, 8.921], [8.713, 2.586, 3.969], [9.969, 8.042, 8.066], [1.298, 6.516, 3.601], [10.184, 3.87, 8.741], [5.601, 8.665, 5.351], [8.397, 4.185, 6.484], [1.23, 1.407, 11.027], [3.055, 4.282, 3.096], [5.809, 2.252, 4.294], [1.337, 2.016, 8.068], [3.604, 8.634, 9.627], [10.674, 0.164, 4.091], [2.32, 10.073, 0.81], [0.406, 6.22, 9.78], [6.718, 1.883, 11.174], [9.589, 0.78, 10.997]], "Sr": [[5.061, 2.743, 7.914], [7.41, 9.695, 9.993], [3.004, 0.834, 5.308], [8.354, 1.096, 7.803]], "Y": [[3.863, 1.814, 1.926], [7.228, 7.696, 2.545], [2.522, 8.07, 6.499]]}}, "run_times": ["melt and quench on the learned potential PET-MAD-S 1.6 (with VASP's single points, to correct its pressure), 6 runs (99 to 103 atoms): 3,937 to 8,478 s each on 4 vCPUs (AMD EPYC, Intel Xeon).", "r²SCAN+rVV10 relaxation in VASP, 6 runs (99 to 103 atoms): 788 to 7,534 s each on 16 vCPUs (AMD EPYC, Intel Xeon).", "r²SCAN response to a field in VASP, 4 runs (99 to 103 atoms): 1,985 to 2,696 s each on 16 vCPUs (AMD EPYC).", "r²SCAN+rVV10 force constants in VASP, 4 runs (99 to 103 atoms): 1,210 to 1,617 s each on 16 vCPUs (AMD EPYC).", "r²SCAN+rVV10 elastic constants in VASP, with no result: 1,996 s on 16 vCPUs (AMD EPYC).", "HSE06 levels in VASP, 4 runs (99 to 103 atoms): 190 to 366 s each on 16 vCPUs (AMD EPYC, Intel Xeon).", "r²SCAN optical spectrum in VASP, 4 runs (99 to 103 atoms): 738 to 917 s each on 16 vCPUs (AMD EPYC).", "r²SCAN response to a field in VASP (again, by damped steps, as the Born charges had missed their sum rule) (103 atoms): 1,936 s on 16 vCPUs (AMD EPYC).", "r²SCAN+rVV10 elastic constants in VASP, 5 runs (99 to 103 atoms): 1,573 to 3,048 s each on 16 vCPUs (AMD EPYC)."]}